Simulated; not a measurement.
{"material": "amorphous Sb₅₀Se₅₀", "nominal_atomic_percent": {"Sb": 50.0, "Se": 50.0}, "how_its_cells_were_made": "A learned potential (a NEP) cooled 6 melts of about 100 atoms (starting temperature 1200 K) at 0.7 K/ps, under 0.3 GPa, and another, PET-MAD, annealed them. VASP, in r²SCAN+rVV10 without spin, then relaxed each glass's atoms and volume at 0 K. The melts were cooled under a load, which was chosen to bring six trial glasses near their measured densities. So fast a quench leaves more disorder than a real glass has, and the composition may really crystallise or unmix.", "remarks": ["Some of these results are doubtful; see the notes after them."], "cell": "Number 1 of 5. One cell's values scatter about the glass's.", "atoms_in_the_cell": {"Sb": 50, "Se": 50}, "structure": {"method": "A learned potential's quench, last relaxed in r²SCAN+rVV10 by our DFT code.", "cubic_cell_side_angstrom": 14.591, "positions_angstrom": {"Sb": [[14.22, 14.29, 0.07], [14.05, 10.31, 13.01], [1.33, 6.7, 5.29], [9.9, 2.59, 3.1], [4.23, 2.08, 10.82], [13.28, 3.63, 6.78], [5.53, 5.54, 4.87], [4.48, 9.23, 10.36], [2.64, 9.4, 8.13], [11.04, 10.64, 9.9], [13.68, 6.41, 1.37], [7.2, 2.29, 6.45], [6.6, 8.02, 8.88], [14.52, 11.46, 1.12], [8.63, 12.19, 14.43], [8.26, 11.25, 3.79], [1.17, 13.97, 11.51], [5.58, 4.46, 9.8], [7.07, 4.74, 12.31], [5.03, 13.64, 7.56], [3.08, 0.49, 4.76], [9.8, 5.48, 3.63], [5.03, 6.48, 13.57], [11.17, 8.4, 11.73], [5.23, 0.26, 1.2], [10.53, 8.43, 5.97], [0.86, 6.64, 11.57], [9.77, 2.13, 9.29], [13.5, 11.18, 5.62], [3.22, 7.29, 2.04], [4.09, 11.84, 13.52], [8.12, 7.62, 11.4], [5.29, 2.64, 13.47], [1.42, 2.28, 8.87], [0.75, 3.18, 2.59], [11.76, 3.5, 0.37], [7.93, 13.51, 10.64], [7.33, 10.52, 7.62], [9.88, 5.0, 9.61], [3.7, 6.55, 11.04], [10.62, 14.15, 5.86], [11.19, 14.22, 2.32], [13.37, 13.7, 8.51], [6.82, 10.47, 1.38], [5.98, 3.98, 2.49], [10.34, 9.53, 2.76], [8.08, 5.52, 1.3], [13.18, 7.06, 8.53], [12.19, 2.67, 12.2], [3.46, 11.21, 3.41]], "Se": [[10.72, 2.15, 5.8], [1.42, 8.64, 3.48], [8.13, 5.49, 5.6], [2.23, 11.55, 11.71], [9.85, 1.66, 11.82], [7.37, 2.02, 3.59], [1.13, 2.19, 5.18], [2.77, 10.54, 0.86], [13.99, 11.18, 8.17], [3.2, 14.13, 14.3], [1.8, 14.24, 8.98], [7.15, 2.08, 9.35], [11.72, 5.13, 11.38], [11.67, 9.72, 13.89], [14.1, 0.77, 2.38], [10.68, 13.62, 8.44], [3.58, 1.76, 2.56], [4.98, 11.2, 6.58], [6.53, 8.77, 13.01], [1.8, 2.87, 11.38], [5.39, 12.94, 3.06], [1.61, 12.91, 3.93], [11.26, 5.28, 7.33], [10.91, 10.98, 5.9], [11.3, 6.07, 0.37], [7.28, 14.2, 6.44], [3.44, 7.3, 6.86], [8.82, 8.82, 0.82], [0.89, 8.16, 13.68], [0.44, 5.27, 8.05], [8.99, 3.17, 0.47], [0.59, 8.6, 9.82], [5.54, 7.71, 3.08], [8.65, 13.75, 1.94], [14.54, 4.43, 14.57], [2.83, 5.18, 3.59], [13.47, 4.8, 3.55], [12.01, 11.61, 2.27], [13.39, 8.15, 6.16], [5.58, 12.63, 9.92], [13.26, 13.28, 11.2], [13.18, 13.86, 5.5], [7.04, 13.81, 13.1], [8.8, 11.11, 11.16], [3.44, 4.18, 14.22], [4.73, 2.86, 6.27], [13.33, 2.2, 8.96], [10.07, 8.54, 8.55], [7.76, 9.1, 5.43], [11.62, 14.43, 14.36]]}}, "density": {"method": "The volume that VASP's r²SCAN+rVV10 gave after the learned potential's quench.", "known_error": "It was about 4% under the measured density in 32 chalcogenide glasses and films.", "g_per_cm3": 5.37}, "thermal_conductivity": {"method": "Calculated by the harmonic theory of Allen and Feldman, in r²SCAN+rVV10 without spin, by our plane-wave PAW DFT code. That relaxed the cell's atoms again at its volume, to 0.003 eV/Å, and found its force constants by perturbation theory, at 300 eV and Γ. They were interpolated to 4×4×4 wavevectors, with the long-ranged forces of the Born charges. A mode's diffusivity sums its couplings to the others by the heat flux, and we gave that sum's delta function a Gaussian's standard deviation of 0.32 meV, which is four spacings of the lower half of the modes. The modes have Bose–Einstein statistics, and the structure is frozen at every temperature. Anharmonicity, the long free paths of sound waves, any electrons' heat and a film's interfaces are left out.", "known_error": "It usually reads low, and it failed its check on changes. For about 35 chalcogenide glasses and films at room temperature, it gave a median of about 0.75 of the measured value, and 0.6 to 1.15 for eight in ten. Most bulk selenides read about 0.7, as did Ge₂Sb₂Te₅, the best-measured film, while one laboratory's films and two Te-rich glasses mostly read high. It followed the changes among bulk Ge–Ga–Se glasses, but among like tellurides it did worse than assuming none. Other temperatures are unchecked, and many such glasses soften or crystallise below 600 K.", "at_300_k_w_per_m_k": 0.164, "along_x_y_and_z_at_300_k_w_per_m_k": [0.173, 0.161, 0.158], "by_temperature_w_per_m_k": {"100 K": 0.149, "150 K": 0.158, "200 K": 0.161, "250 K": 0.163, "300 K": 0.164, "400 K": 0.165, "500 K": 0.165, "600 K": 0.166}}, "dielectric_response": {"method": "Perturbation theory in r²SCAN+rVV10 by our DFT code, on one shifted k-point, with the ions' part from the harmonic modes at Γ. One soft mode can dominate that part in a cell.", "known_error": "These weren't checked against measurements, and defect levels in a quenched cell's gap can inflate them. In 99 chalcogenide cells the electronic constant was a median 6% above that of a method in VASP, and the static one 9%. In this cell, the program warned that the k-points may be too few for this response.", "electronic_dielectric_constant": 14.0, "static_dielectric_constant": 32.1, "mean_born_charges_e": {"Sb": 2.29, "Se": -2.29}}, "notes_on_the_results": {"remarks": ["1 of the 6 melts ended with crystallites or stacked layers, and is left out."]}, "run_times": ["r²SCAN+rVV10 relaxation, perturbation theory with a field and Allen–Feldman sums in our DFT code (100 atoms): 1,072 s on 16 vCPUs (AMD EPYC)."]}